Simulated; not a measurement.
{"property": "adsorption energy", "adsorbate": "HfI4", "adsorbate_name": "hafnium tetraiodide", "adsorbate_formula": "HfI4", "surface": "W(110), with half a layer of O in threefold hollows (2×1)", "series": ["Adsorption of compounds of Hf on W(110), with half a layer of O in threefold hollows (2×1), changing the ligands", "Adsorption of HfI4 on metals with adsorbed O, changing the metal, with its usual cover of O"], "definition": "The energy of the slab with one adsorbate, less those of the relaxed clean slab and the free adsorbate, so that a negative one means binding. It has no zero-point, thermal or spin–orbit term.", "method": "Plane-wave PAW DFT, with a dipole correction and Gaussian smearing of 0.2 eV, extrapolated to none. r²SCAN+rVV10 relaxed the slabs at a cutoff of 570 eV with a Γ-centred 3×3 mesh. rev-vdW-DF2 and vdW-DF2 each relaxed the lowest structure and its references again, with no search of its own (so a looser form may be lower in it) and with the slab scaled to its own lattice, at 510 eV (570 for vdW-DF2). The free adsorbate is in a box, at Γ with 0.01 eV of smearing. The DFT code's cutoffs are the middle of a smooth edge, and its single points have its search for lower electronic states. The slab's runs have no spin.", "slab": "The slab was cut from the bulk crystal, with 4 atomic layers. The lowest 2 are held at the bulk's places. Its cell has 64 W and 8 O, and one adsorbate on one side, which is 0.88 per nm².", "search": "The learned potential PET-MAD with D3 and another learned potential proposed poses from 208 starts and 48 further moves. DFT took a few steps in 10 trials, and went on to relax 4. The search was for the whole molecule, and didn't look for its reactions, whose products may lie much lower. Starts were put in contact, so a barrier may lie between the gas and a structure here.", "known_errors": "This sort of face wasn't checked against measurements. On others r²SCAN+rVV10 mostly bound small adsorbates too strongly, with mean errors of 23% for atoms, radicals and CO on bare metals, 31% for other molecules there and 41% on bare conducting compounds. Against the RPA on its own structures, on Cu, Ru, Mo and TiN, r²SCAN+rVV10 bound molecules more strongly by 0.42 eV on average (44%, in 38 cases), and atoms and radicals by 0.45 eV (12%, in 17). rev-vdW-DF2 did so by 21% and 13%. In 70 random cases, two searches that were at least as thorough as this one differed by over 0.05 eV in five (by up to 1.2 eV, or about 50%), and in a sixth only one of them found a minimum with the molecule whole. So a lower structure is missed in a few per cent or more. In 25 cases, 1.3 to 2 times the area moved the energy by 0.02 eV on average (1%), and 0.19 at most. On ten metallic faces two more held layers moved CO's and O's energies by 0.06 eV on average (2%), and by 0.13 at most.", "adsorption_energy_eV": {"r²SCAN+rVV10": -3.46, "rev-vdW-DF2": -3.04, "vdW-DF2": -1.67}, "agreement": "The 3 functionals agree on the sign. They span 1.79 eV, or 52% of r²SCAN+rVV10's value.", "log10_of_the_desorption_rate_per_s": {"about": "Only an estimate, which takes the binding energy for the barrier. Its prefactor of 1e16 per second is assumed, and could be off by two or three powers of ten. Each 0.1 eV of error in the energy is about another, and r²SCAN+rVV10 mostly binds too strongly, so the true rate is probably higher, and may lie outside the range. A reaction may come first.", "150 °C": {"r²SCAN+rVV10": -25, "range_over_the_functionals": [-25, -4]}, "300 °C": {"r²SCAN+rVV10": -14, "range_over_the_functionals": [-14, 1]}}, "in_r²SCAN+rVV10": {"geometry": {"about": "A bond here is a distance within 0.4 Å of the sum of two covalent radii, or 0.3 Å with H.", "binding": "Its Hf is bonded to 2 O of the surface; 1 of its I is bonded to 1 W of the surface; 1 of its I is bonded to 3 W of the surface; 1 of its I is bonded to 2 W of the surface.", "bonds_to_the_surface": {"adsorbate Hf (which had bonds to 4 I) to surface O (which had bonds to 3 W)": {"ang": [2.03, 2.04], "bond_index_ICOBI": [0.66, 0.64]}, "adsorbate I (which had bonds to 1 Hf) to surface W (which had 1 O among its neighbours)": {"ang": [2.91, 2.92, 2.93, 3.27], "bond_index_ICOBI": [0.37, 0.31, 0.36, 0.15]}, "adsorbate I (which had bonds to 1 Hf) to surface W (which had 2 O among its neighbours)": {"ang": [3.11, 3.26], "bond_index_ICOBI": [0.17, 0.1]}}, "height_of_its_lowest_I_over_the_outermost_O_ang": 1.43, "its_most_changed_bonds_free_and_adsorbed_ang": {"Hf–I": [[2.661, 3.034], [2.661, 2.979], [2.661, 2.867], [2.661, 2.75]]}, "largest_move_in_the_slab_but_for_H_ang": {"O": 0.28}, "shortest_distance_to_its_periodic_images_ang": 5.39}, "parts_of_the_energy_eV": {"straining_the_slab": 0.96, "straining_the_adsorbate": 2.38, "between_its_periodic_images_without_the_slab": -0.02, "joining_the_two_in_those_shapes": -6.78}, "rVV10's_term_within_the_whole_eV": -1.17, "bader_charges_e": {"net_on_the_adsorbate's_atoms": 0.39, "at_its_closest_bonds_before_and_after": {"adsorbate Hf (which had bonds to 4 I)": [2.0, 2.17], "surface O (which had bonds to 3 W)": [-1.14, -1.27], "surface W (which had 2 O among its neighbours)": [0.64, 0.69], "adsorbate I (which had bonds to 1 Hf)": [-0.5, -0.43]}}, "dipole_of_the_free_adsorbate_debye": 0.01, "work_function_clean_and_covered_eV": [5.13, 5.01], "d_band_centre_of_the_clean_site_from_the_fermi_level_eV": {"W": -0.18}, "vibrations": {"about": "Harmonic and unscaled. The slab is fixed but for atoms bonded to the adsorbate (unless 6.5 or more times as heavy as their partner), so some modes are partly the slab's. The zero-point change is with all of it fixed. The adsorbed list has only modes with over 12% of their kinetic energy on the adsorbate, so it may lack the Hf–O stretching against the surface, in which mostly the slab's lighter atom moves. Modes against the surface are rough, and those under 100 cm⁻¹ aren't listed.", "free_per_cm": [218, 217, 217, 166], "adsorbed_per_cm": [196, 187, 163, 157, 154, 150, 148, 139, 138, 129, 122, 122, 116, 111, 107, 104], "change_of_zero_point_energy_on_adsorption_eV": 0.02}, "other_relaxed_structures": [{"binding": "It is split into HfI3 (bonded to the surface's O and W) and I (bonded to the surface's W). Within the adsorbate 1 Hf–I bond opened.", "energy_from_the_same_zero_eV": -3.27}], "structure": {"about": "In Å, from the slab's nearest atom, with z along the outward normal.", "cell_ang": [[10.951, 0.0, 0.0], [-3.65, 10.325, 0.0], [0.0, 0.0, 29.0]], "adsorbate": ["Hf -1.01 1.15 1.33", "I 1.86 2.12 1.44", "I -2.37 -1.36 1.58", "I -0.95 1.53 4.05", "I -3.71 2.42 1.30"], "nearest_atoms_of_the_slab": ["O 0.00 0.00 0.00", "O -0.94 2.65 -0.05", "W -1.73 -0.84 -1.21", "W -2.57 1.72 -1.30", "W 2.90 1.74 -1.27", "O 4.42 2.63 -0.17", "W 0.30 1.67 -1.39", "W -5.20 1.65 -1.32", "W -3.48 4.34 -1.34", "O -4.82 -2.62 -0.18", "O -5.73 -0.04 -0.16", "W -4.33 -0.95 -1.31", "O -1.99 5.20 -0.17", "W 2.00 4.36 -1.37", "O 0.71 -2.60 -0.17", "W -3.37 -3.52 -1.32", "O 3.45 5.17 -0.18"]}}, "as_the_other_functionals_relaxed_it": {"rev-vdW-DF2": {"lattice_longer_by_percent": 0.3, "bond_from_its_Hf_to_O_ang": 2.04}, "vdW-DF2": {"lattice_longer_by_percent": 2.7, "binding": "Its Hf is bonded to 2 O of the surface; 2 of its I are each bonded to 1 W of the surface; 1 of its I is bonded to 2 W of the surface.", "bond_from_its_Hf_to_O_ang": 2.1}}, "orbital_levels_from_the_vacuum_eV": {"about": "An empty level within 1.2 eV of the vacuum is left out.", "r²SCAN+rVV10": {"free_adsorbate": {"highest_filled": -7.1, "lowest_empty": -3.16}}}, "runs_below": "They are those on the slab with its adsorbate, and any that ran out of memory. The references' had like inputs, and are left out with their warnings. The first steps were stopped after six on purpose, which the DFT code can call a failure.", "run_times": ["relaxations with a learned potential, and not DFT (77 atoms): 31 s on one shared H100.", "search for poses with the learned potential PET-MAD-S 1.6.0 and D3 (77 atoms): 641 s on 16 vCPUs (AMD EPYC).", "r²SCAN+rVV10 first steps from several poses in the DFT code, 3 runs (77 atoms): 1,396 to 2,521 s each on 8 vCPUs (AMD EPYC, Intel Xeon).", "r²SCAN+rVV10 relaxation, 3 runs (77 atoms): 596 to 2,887 s each on 8 vCPUs (AMD EPYC, Intel Xeon).", "r²SCAN+rVV10 forces at displaced structures, for vibrations, in the DFT code (77 atoms): 16,559 s on 8 vCPUs (Intel Xeon).", "r²SCAN+rVV10 single point, 2 runs (77 atoms): 256 to 388 s each on 16 vCPUs (AMD EPYC).", "run in the DFT code that needed more memory, 2 runs: 151 to 581 s each on 8 vCPUs (Intel Xeon).", "rev-vdW-DF2 relaxation (77 atoms): 263 s on 8 vCPUs (AMD EPYC).", "rev-vdW-DF2 single point (77 atoms): 63 s on 16 vCPUs (AMD EPYC).", "vdW-DF2 relaxation (77 atoms): 207 s on 16 vCPUs (AMD EPYC).", "vdW-DF2 single point (77 atoms): 142 s on 16 vCPUs (Intel Xeon)."]}